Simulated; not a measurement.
{"formula": "Na3CoH6", "space_group": "Pnma", "property": "effective masses", "method": {"name": "r²SCAN without spin–orbit coupling or phonons, as the bare bands' conductivity masses, averaged over each edge's carriers at 300 K", "program": "The DFT code and BoltzTraP2 26.3.1"}, "notes": ["A carrier's mass is the harmonic mean over directions.", "The distance to the next band is the least at one k-point, among the states within 0.1 eV of the edge.", "Values are capped at 50 mₑ. A heavier mass is only rough, and the interpolation's noise can make it far too light.", "Coordinates of k are in the reciprocal axes of the conventional cell.", "The remaining notes are on the crystal's structure and ground state.", "The gap in r²SCAN is typically 20 to 30% too narrow, by our tests."], "caution": "Some of these results are doubtful; see the notes after them.", "values": {"electron_mass_mₑ": 0.84, "electron_masses_by_direction_mₑ": {"along b": 0.57, "along a": 0.8, "along c": 1.8}, "electron_density_of_states_mass_mₑ": 1.5, "effective_density_of_conduction_states_at_300_K_per_cm3": 4.4e+19, "conduction_bottom_at": "near k = (0.04, 0.44, 0.04)", "distance_to_the_next_conduction_band_eV": 0.0, "hole_mass_mₑ": "over 50", "hole_masses_by_direction_mₑ": {"along b": "over 50", "along c": "over 50", "along a": "over 50"}, "hole_density_of_states_mass_mₑ": "over 50", "valence_top_at": "Γ", "distance_to_the_next_valence_band_eV": 0.0}, "structure": {"cell": {"a": 8.99, "b": 5.051, "c": 9.288}, "sites": [["Na", "4c", 0.0446, 0.25, 0.1269], ["Na", "4c", 0.2175, 0.25, 0.7508], ["Na", "4c", 0.3969, 0.25, 0.0335], ["Co", "4c", 0.2214, 0.25, 0.3994], ["H", "4c", 0.1315, 0.25, 0.5384], ["H", "4c", 0.3064, 0.25, 0.2554], ["H", "8d", 0.1132, 0.0402, 0.3404], ["H", "8d", 0.1746, 0.5304, 0.9605]], "relaxed_in": "r²SCAN", "starting_structure": "a calculated one from the Open Quantum Materials Database"}, "ground_state": {"method": "r²SCAN", "program": "dft", "energy_above_hull_meV_per_atom": 0, "magnetic_order": "none"}, "notes_on_the_results": {"notes": ["The valence band comes within 0.02 eV of its top at a point near k = (0.04, 0.44, 0.04) too.", "Holes, whose edge lies at Γ: 59 mₑ along b, 110 along c and 200 along a, with a harmonic mean of 98. Their band comes within 0.02 eV of that edge at a point near k = (0.04, 0.44, 0.04), where the gap counts as direct. Their density-of-states mass, with all bands and valleys, is 56 mₑ. At the edge's own wavevector, the next band lies 0.03 eV lower. Among the states within 0.1 eV of the edge, that vertical distance falls to zero.", "With spin–orbit coupling the valence top is at a point near k = (0, 0.33, 0), so the holes' masses may differ from these.", "The gap of these bands, 2.52 eV, is well under HSE06's with spin–orbit coupling, 4.42, but HSE06 can overstate the gaps of such compounds, so either may be the nearer.", "A check of the slopes at some points suggests that the interpolation makes the holes about 8% too heavy."], "on_the_method": {"known_error": "We have no test on bands as narrow as its holes', whose masses depend strongly on the functional, and whose real carriers often hop as small polarons."}}, "run_times": {"this_property": ["r²SCAN single point with band energies, 6 runs (40 atoms, 24 k-points): from 10 s (bands at 35 k-points) to 75 s (bands at 320 k-points) on 16 vCPUs (Intel Xeon), summing to 3.8 min.", "r²SCAN single point with band energies (40 atoms, 24 k-points, bands at 1 k-point): 17 s on 4 vCPUs (Intel Xeon).", "BoltzTraP2, band interpolation and Boltzmann transport (40 atoms, 16 bands, 484 irreducible k-points): 14 s on 4 vCPUs (AMD EPYC).", "Together these used 62 vCPU-minutes."]}}